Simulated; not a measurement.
{"formula": "Sc3O4I", "space_group": "Cmcm", "property": "relaxed structure and formation energy", "method": {"name": "r²SCAN", "program": "dft", "known_error": "On oxides and halides in our tests, it missed measured formation enthalpies by 0.07 eV per atom and volumes by 1% on average. Its competing phases and elements may have used any of our builds. Put on one zero, their energies agreed within 0.13 meV per atom in nine of ten, but about one magnetic run in fifty ended in another state."}, "notes": ["A learned potential took the relaxation's first steps, and DFT finished it. No distortion of lower symmetry was looked for, except any that an order of spins or orbitals brings, so the crystal may be unstable against one.", "The values with spin–orbit coupling rest on a further run, with no atom moved. All the others leave it out.", "The hull is built from a list of measured and predicted phases of these elements, in the same method. Most of those were relaxed by a learned potential and then loosely by DFT, which in a few left the potential's cell as it was.", "In our tests the cohesive energies of 22 transition metals missed by 0.4 eV per atom on average, and a compound carries its elements' errors in proportion.", "A label such as Sc1 counts that element's sites, in the structure's order.", "Our list of phases has no other structure of this formula, so none was compared.", "The gap in r²SCAN is typically 20 to 30% too narrow, by our tests.", "With spin–orbit coupling a gap in r²SCAN is usually too narrow, so it needn't be nearer the real one than the gap without."], "structure": {"cell": {"a": 3.894, "b": 11.125, "c": 10.825}, "sites": [["Sc", "4c", 0, 0.3895, 0.25], ["Sc", "8f", 0, 0.302, 0.6065], ["O", "4c", 0, 0.5763, 0.25], ["O", "4c", 0, 0.8224, 0.25], ["O", "8f", 0, 0.2734, 0.092], ["I", "4a", 0, 0, 0]], "relaxed_in": "r²SCAN", "before_relaxation": {"source": "a guess, made by putting other elements into a structure that a learned potential had relaxed, and scaling its cell", "space_group": "Cmcm", "cell": {"a": 3.913, "b": 11.12, "c": 11.03}, "sites": [["Sc", "4c", 0, 0.385, 0.25], ["Sc", "8f", 0, 0.3082, 0.6047], ["O", "4c", 0, 0.5701, 0.25], ["O", "4c", 0, 0.8174, 0.25], ["O", "8f", 0, 0.2716, 0.0902], ["I", "4a", 0, 0, 0]]}}, "values": {"formation_energy_eV_per_atom": -3.386, "energy_above_hull_meV_per_atom": 77, "cohesive_energy_eV_per_atom": 6.47, "band_gap_eV": 3.86, "gap_is_direct": true, "least_direct_gap_eV": 3.86, "density_g_per_cm3": 4.61, "volume_Å3_per_atom": 14.65, "magnetic_order": "none", "formation_energy_with_spin_orbit_eV_per_atom": -3.383, "band_gap_with_spin_orbit_eV": 3.62, "least_direct_gap_with_spin_orbit_eV": 3.62, "dimensions_of_bonding": 3, "is_polar": false, "nearest_neighbours_Å": {"Sc–O": 2.06, "Sc–I": 3.16}, "neighbours": {"Sc1": "5 O (1 at 2.08, 2 at 2.09 and 2 at 2.14 Å), 4 Sc at 3.28 Å and 4 I at 3.55 Å", "Sc2": "5 O at 2.06 to 2.17 Å, 1 Sc at 3.11 Å and 2 I at 3.16 Å [1 more I at 3.55 Å]", "O1": "3 Sc (2 at 2.06 and 1 at 2.08 Å)", "O2": "4 Sc (2 at 2.08 and 2 at 2.09 Å)", "O3": "4 Sc (2 at 2.13, 1 at 2.14 and 1 at 2.17 Å)", "I": "10 Sc (4 at 3.16 and 6 at 3.55 Å)"}, "lowest_mixture_of_other_formulas": [{"formula": "Sc2O3", "space_group": "Ia-3", "share_of_atoms": 0.625, "formation_energy_eV_per_atom": -3.857, "structure_is_from": "the Materials Project"}, {"formula": "ScOI", "space_group": "C2/m", "share_of_atoms": 0.375, "formation_energy_eV_per_atom": -2.805, "structure_is_from": "the Materials Project"}], "energy_above_that_mixture_meV_per_atom": 77}, "notes_on_the_results": {"notes": ["Through its 5 O and 4 I, Sc1 shares faces with 6 Sc, edges with 6 Sc, and corners with 12 Sc. Through its 5 O and 2 I, Sc2 shares faces with 2 Sc, edges with 8 Sc, and corners with 6 Sc.", "The formation energy is relative to hcp Sc (ferromagnetic in r²SCAN, unlike the real metal; the moments lower that metal by about 40 meV per Sc atom), O₂ molecules and solid I₂.", "No moments survive from a start with parallel spins.", "The band gap is direct, at Γ."]}, "run_times": {"relaxation_and_ground_state": ["The learned potential PET-MAD, first guess at the structure, which DFT may not use (16 atoms): 14 s on 4 vCPUs (AMD EPYC).", "r²SCAN single point, 3 runs (16 atoms): from 9 s (24 k-points) to 29 s (180 k-points) on 4 vCPUs (Intel Xeon), summing to 56 s.", "r²SCAN relaxation (16 atoms, 48 k-points, 5 steps): 29 s on 4 vCPUs (Intel Xeon).", "r²SCAN single point with band energies (16 atoms, 48 k-points, bands at 76 k-points): 11 s on 16 vCPUs (Intel Xeon).", "r²SCAN single point with band energies (16 atoms, 48 k-points, bands at 4 k-points): 13 s on 4 vCPUs (Intel Xeon).", "r²SCAN+SOC single point with band energies, 2 runs (16 atoms, 24 k-points): 12 s (bands at 9 k-points) and 22 s (with a search for the band edges over many further k-points) on 16 vCPUs (Intel Xeon).", "Together these used 19 vCPU-minutes."]}}